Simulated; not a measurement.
{"step": "CH3C(CH2)O* → CH3C(CH)O* + H*", "face": "W(110)", "about": "Part of a network of reactions for the thermal atomic layer deposition of W on itself. The slab was cut from the crystal at rev-vdW-DF2's lattice (a = 3.172 Å), and is 6.7 Å thick, with its lowest 50% of atoms held. In rev-vdW-DF2's tests of this slab with Cl, CO and an adatom, a finer k-mesh than the energies' moved an energy of adsorption by up to 0.04 eV (2.1%), a wider cell (where the site was the same) by 0.010 eV (0.5%), and more held layers by 0.02 eV (0.8%), where the percentages are of those energies' mean size.", "method": "Plane-wave PAW DFT in our DFT code. rev-vdW-DF2 made the structures and vibrations, from starts that learned potentials proposed, and r²SCAN+rVV10, optB88-vdW and RPBE are single points on those structures. optB88-vdW is close kin to rev-vdW-DF2, so their agreement shows little, and RPBE has no dispersion, so it binds large fragments too weakly. A star marks what is adsorbed. Each fragment is alone in its cell on a clean face, where a film that grows is crowded and rough. Energies are electronic, with no zero-point energy unless they say so. The slab is W64, with its lowest 32 atoms held, in a cell of 1.14 nm² by 25 Å, with a dipole correction. Its k-mesh is 3×3 for structures and 3×3 for energies, which are extrapolated from a Gaussian smearing of 0.2 eV. Each energy had a search for lower electronic states. rev-vdW-DF2's also tested for a magnet, and the other methods have spin only where it found one. Wavenumbers are with the slab held still, so by the reduced mass the stretch of a bond to one of its atoms is too low, by up to about half where that atom is much the lighter. Reactants and products are each at their lowest found, and apart, from runs that aren't among those timed here. Atoms count as bonded within 1.22 times the sum of their covalent radii plus 0.1 Å, and hollows of different stacking aren't told apart.", "search": "The learned potential PET-MAD began 18 scans and 40 guesses with the bonds half made, and refined the lowest, which it also tried at 24 other places. Another learned potential climbed from 32 copies of the lowest tops. DFT tried 3 of the lowest paths, and a lower one may exist. Moves between sites and conformers are taken to be faster than the step. One calculator jumped between all these structures, which is the likely cause of any warning on its trajectory's energy.", "known_errors": ["Against 15 barriers of small molecules on Ru, Rh, Ir and NiAl, derived from measurements (three are those of functionals that match molecular beams, one of them RPBE), the mean absolute error was 0.41 eV (46% of the mean size) in rev-vdW-DF2, 0.50 (55%) in r²SCAN+rVV10, 0.35 (39%) in optB88-vdW and 0.16 (18%) in RPBE. On average rev-vdW-DF2 put the 7 from the gas 0.56 eV (77%) too low, the 5 splittings on the surface 0.29 eV (31%) too low and the 3 recombinations 0.28 eV (22%) too high. In rev-vdW-DF2, 29 differences between them of over 0.2 eV (0.87 on average) were 58% off, and 86% had the right sign. So rev-vdW-DF2 missed our pass mark (0.2 eV and 25%, with differences under 50% off and 85% right in sign). RPBE met it. Trends between faces are barely tested. No measured case had a halogen, a precursor or a large ligand, or was on Mo or a silicide.", "A random 162 steps were searched again on PET-MAD alone, about three times as hard and from another seed. In rev-vdW-DF2 its top was over 0.1 eV lower (about 14% of a typical barrier) in 24, and that much higher in 11. Only 10 of the lower ones were converged saddles that lead to the products, and those were at most 0.5 eV lower.", "As a test of the program alone, VASP made r²SCAN+rVV10 single points on the same structures for 1099 steps of smaller fragments without spin. Its barriers differed from our DFT code's by a mean 0.004 eV (0.6% of their mean size), and by at most 0.03."], "outcome": "The top is a saddle that was converged on DFT's forces, with a negative curvature along its mode. DFT relaxations from its two sides gave the structures before and after it. Those could stop at 0.05 eV/Å, so either may be a shelf and no true minimum.", "top_above_the_reactants_eV": {"rev-vdW-DF2": 0.41, "r²SCAN+rVV10": 0.41, "optB88-vdW": 0.45, "RPBE": 0.43, "range": "0.04 eV, 9% of their mean size (0.04 eV without RPBE)"}, "reaction_energy_eV": {"rev-vdW-DF2": -0.57, "r²SCAN+rVV10": -0.73, "optB88-vdW": -0.49, "RPBE": -0.55, "range": "0.24 eV, 41% of their mean size (0.24 eV without RPBE)", "signs": "agree"}, "rates": {"about": "By transition-state theory, at kT/h over the highest in free energy of the top and the two sides, with no tunnelling, diffusion or count of equivalent paths. Where two fragments meet, a constant is per site, and is to be multiplied by both coverages. The adsorbate's atoms vibrate harmonically on a rigid slab, with imaginary modes and those under 50 cm⁻¹ raised to that, which understates the entropy of what is loosely bound.", "°C": [200, 300, 400], "forward": {"rev-vdW-DF2_zero_point_change_to_the_top_eV": -0.12, "rev-vdW-DF2_prefactor_over_the_top_at_300_°C_per_s": "8.9e+12", "log10_rate_constant_per_s": {"rev-vdW-DF2": [9.8, 10.4, 10.9], "r²SCAN+rVV10": [9.8, 10.4, 10.8], "optB88-vdW": [9.4, 10.1, 10.6], "RPBE": [9.6, 10.2, 10.7], "range": [0.4, 0.3, 0.3], "range_without_RPBE": [0.4, 0.3, 0.3]}}, "backward": {"rev-vdW-DF2_zero_point_change_to_the_top_eV": 0.01, "rev-vdW-DF2_prefactor_over_the_top_at_300_°C_per_s": "1.1e+13", "log10_rate_constant_per_s": {"rev-vdW-DF2": [2.5, 4.3, 5.7], "r²SCAN+rVV10": [0.7, 2.9, 4.4], "optB88-vdW": [2.9, 4.7, 6.0], "RPBE": [2.4, 4.3, 5.6], "range": [2.2, 1.8, 1.6], "range_without_RPBE": [2.2, 1.8, 1.6]}}}, "in_rev-vdW-DF2": {"apart": {"CH3C(CH2)O*": "C to 2 W; H to 1 W; C to 1 W; O to 2 W", "CH3C(CH)O*": "C to 3 W; C to 2 W; O to 2 W", "H*": "H to 3 W"}, "along_the_path": {"before": {"eV_against_the_top_on_the_structures_mesh": -0.41, "parting_C1–H3_Å": 1.14, "bonded": "C to 2 W; H to 1 W; C to 1 W; O to 2 W"}, "top": {"eV_against_the_top_on_the_structures_mesh": 0.0, "parting_C1–H3_Å": 1.53, "bonded": "C to 2 W; H to 1 W; C to 1 W; O to 2 W"}, "after": {"eV_against_the_top_on_the_structures_mesh": -0.81, "parting_C1–H3_Å": 2.65, "bonded": "C to 2 W; H to 3 W; C to 1 W; O to 2 W"}}, "at_the_top": {"bonds_to_the_slab_Å": {"C1–W(s)": [2.2, 2.32], "H3–W(s)": [1.86], "C4–W(s)": [2.36], "O9–W(s)": [2.12, 2.15]}, "own_bonds_Å": {"C1–H2": 1.1, "C1–C4": 1.42, "C4–C5": 1.5, "C5–H6": 1.1, "C5–H7": 1.1, "C5–H8": 1.1, "C4–O9": 1.42}, "bader_charge_e": -1.26, "bader_charges_e": {"C1": -0.46, "H2": 0.06, "H3": -0.14, "C4": 0.28, "C5": 0.04, "H6": 0.02, "H7": 0.02, "H8": 0.02, "O9": -1.1}, "work_function_eV": {"clean": 5.02, "with_it": 4.51}, "d_band_centre_of_the_bonded_atoms_when_clean_eV": 0.0, "largest_move_of_a_slab_atom_Å": 0.1, "wavenumbers_cm-1": "1078i 109 132 193 217 257 288 331 500 546 593 726 764 836 968 1005 1021 1158 1334 1356 1420 1432 1542 2919 2996 2999 3036", "structure_Å": "C1 0.00 0.00 1.82; H2 0.15 -0.82 2.54; H3 1.11 1.03 1.56; C4 -1.08 0.88 2.11; C5 -1.93 0.79 3.34; H6 -2.12 -0.27 3.60; H7 -1.43 1.28 4.19; H8 -2.90 1.28 3.18; O9 -0.95 2.20 1.63; W(s) -1.45 -0.15 0.02; W(s) 1.36 -0.08 0.09; W(s) -2.32 2.57 0.05; W(s) 0.46 2.57 0.05"}}, "run_times": ["a search for a fragment's poses with the learned potential PET-MAD (73 atoms): 377 s on 16 vCPUs (Intel Xeon).", "a search for a step's saddles with the learned potential PET-MAD (73 atoms): 585 s on 16 vCPUs (Intel Xeon).", "rev-vdW-DF2 search for a saddle and its ends in our DFT code, with the learned potential PET-MAD choosing the steps (73 atoms): 1,799 s on 16 vCPUs (AMD EPYC).", "rev-vdW-DF2 relaxation of a slab in our DFT code (64 atoms): 78 s on 16 vCPUs (Intel Xeon).", "rev-vdW-DF2 single point on a slab in our DFT code, with a search for lower electronic states, 3 runs (64 to 73 atoms): 122 to 431 s each on 16 vCPUs (AMD EPYC, Intel Xeon).", "r²SCAN+rVV10 single point on a slab in our DFT code, with a search for lower electronic states, 2 runs (64 to 73 atoms): 151 to 245 s each on 16 vCPUs (AMD EPYC, Intel Xeon).", "optB88-vdW single point on a slab in our DFT code, with a search for lower electronic states, 2 runs (64 to 73 atoms): 45 to 76 s each on 16 vCPUs (AMD EPYC, Intel Xeon).", "RPBE single point on a slab in our DFT code, with a search for lower electronic states, 2 runs (64 to 73 atoms): 29 to 60 s each on 16 vCPUs (AMD EPYC).", "searches for saddles and their ends with a learned potential, and not DFT (73 atoms): 15 s on one shared H100.", "rev-vdW-DF2 force constants of an adsorbate by finite differences in our DFT code, 2 runs (73 atoms): 949 to 1,089 s each on 16 vCPUs (AMD EPYC)."]}